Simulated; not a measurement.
{"material": "amorphous SiO₂/largely crystalline HfO₂ with an oxide layer of 75% Pb and 25% Th", "family": "dipole layers between amorphous silica and largely crystalline hafnia", "design": {"dopant": "Pb", "codopant": "Th", "share": 25}, "added_cations_1e14_per_cm2": {"Pb": 5.44, "Th": 1.81}, "method": "Learned potentials made this structure. NEP89 quenched the two films, and PET-MAD relaxed them, and then, with every mass set to 25 u, melted the middle of the stack at 5000 K, held it at 3200 K for 4.5 ps, cooled it to 1400 K in 9 ps and then to 100 K, and relaxed it. r²SCAN at 500 eV (PAW, Γ point, dipole correction) then relaxed it for up to 12 steps, towards 0.12 eV/Å. Atoms tagged 0 stayed where the potentials put them, and those tagged 2 moved as one body. The undoped stacks' and crystalline oxides' values were calculated beforehand in the DFT code, with the same PAW files. A threshold shift is the vacuum step of a blank, which is the same stack with a layer of HfO₂, less this stack's.", "check_against_measurements": "This method missed its check: for six elements, differences between mean shifts were 0.32 V off, where 0.25 was allowed and predicting no change gives 0.44. That supports a large change's direction, and not its size. The other quantities are unchecked. No measured shift was compared for Pb. No measured shift was compared for Th.", "limits": "There is no silicon channel, gate metal or fixed charge, and the layer was put at the interface by hand. The potentials have no explicit long-range electrostatics. PET-MAD's energies favour large dipoles more than r²SCAN's do, so it probably exaggerates differences between layers. The slab's free faces can set its gap. The melt's height is fixed by an assumed volume for each oxide, which the added thickness mostly repeats.", "note": "This is one small glass. Its step scatters from glass to glass by 0.6 to 1.2 V, depending on the layer, so only the mean of many is a prediction. A state's shares are as the DFT code divides it among the atoms, and another division would give other shares.", "zero_of_the_shifts": "The blank only adds HfO₂ to HfO₂, which should shift nothing, yet its vacuum step lies 0.26 ± 0.05 V from that of the stack with no layer, for an unknown cause. So the zero of these shifts is unsure by about that much, and those from the blank were mostly more negative than the measured ones.", "threshold_shift_of_all_cells_V": {"mean": -0.705, "standard_error": 0.078, "cells": 128, "mean_from_the_stack_with_no_layer": -0.44}, "r2SCAN": {"vacuum_step_hafnia_less_silica_eV": 0.009, "slab_gap_eV": 3.131, "highest_filled_state_shares": {"Si": 0.0, "O": 0.96, "Hf": 0.04, "Pb": 0.0, "Th": 0.0}, "lowest_empty_state_shares": {"Si": 0.02, "O": 0.38, "Hf": 0.02, "Pb": 0.58, "Th": 0.01}, "threshold_shift_V": -1.703, "largest_force_left_eV_per_angstrom": 0.088, "dopants": {"Pb": {"effective_coordination_number": 3.33, "oxygen_bond_angstrom": 2.33, "share_of_its_oxygens_on_Si": 0.61, "share_of_its_oxygens_on_Hf": 0.44}, "Th": {"effective_coordination_number": 6.55, "oxygen_bond_angstrom": 2.379, "share_of_its_oxygens_on_Si": 0.25, "share_of_its_oxygens_on_Hf": 0.67}}, "Si_O_Si_bridges": 42, "oxygens_on_one_Si": 12, "O_O_bonds": 0}, "structure_from_the_learned_potentials": {"cell_angstrom": [10.5, 10.5, 30.0], "elements": "Si O O O O O Si O O O O O Si Si O Si O O O Si O O O Si O Si Si Si O O Si Si O Si Si Si O O O Si Si O Si O O Si O O O O O Si O Si O O O O Si O Si O Si O O O O O O O O O O O O O O O Hf Hf O O O O O Hf Hf Hf Hf O O O O O O O Hf O Hf Hf O Hf O Hf Hf O O O O O Hf O O O O O O Hf O O O Hf O O Hf Hf O Hf O O Hf O Hf Hf O Hf O O O O O O Hf Hf O Pb Pb O O O O O O Th Pb O O Th Pb Pb Pb O", "tags": "110111110011111110000100100001110110001000001000001010101010001011100111111222121221212111212211212222212221112112122112121111122212212211122211111111111111111111", "positions_angstrom": [[10.055, 2.675, 11.727], [0.603, 8.745, 16.093], [5.498, 1.942, 7.926], [6.216, 7.402, 11.371], [8.488, 2.656, 12.21], [3.74, 7.736, 10.259], [2.594, 6.784, 9.571], [2.548, 2.346, 14.71], [8.62, 5.064, 6.826], [3.021, 6.167, 8.132], [3.244, 1.38, 12.427], [0.038, 4.205, 11.449], [5.153, 8.446, 10.697], [7.032, 2.474, 12.998], [0.831, 6.322, 12.762], [7.184, 7.729, 15.452], [8.082, 5.731, 12.141], [2.45, 4.68, 5.923], [6.457, 4.384, 8.155], [3.416, 8.642, 6.387], [3.221, 0.674, 7.566], [7.974, 6.053, 9.49], [1.993, 8.897, 7.183], [6.089, 3.212, 7.104], [8.849, 5.103, 16.692], [8.752, 9.887, 7.448], [2.376, 6.126, 6.618], [6.188, 8.374, 7.938], [5.011, 3.895, 6.1], [4.024, 1.465, 10.022], [1.373, 5.065, 11.88], [4.524, 1.013, 11.502], [9.232, 0.253, 6.149], [7.795, 6.772, 10.983], [9.725, 9.03, 15.297], [0.744, 7.982, 7.71], [3.233, 3.182, 7.919], [9.786, 8.64, 7.621], [1.195, 7.626, 9.266], [7.53, 5.58, 7.942], [8.826, 3.444, 6.727], [0.48, 1.343, 7.766], [0.002, 1.269, 6.207], [3.533, 9.895, 5.357], [2.206, 5.62, 10.604], [3.462, 3.5, 6.319], [7.404, 2.807, 6.256], [4.726, 8.61, 7.32], [8.807, 0.345, 8.768], [3.287, 2.171, 5.413], [6.203, 4.469, 16.235], [3.953, 1.818, 8.468], [0.632, 2.05, 12.795], [2.821, 0.724, 5.96], [2.35, 3.992, 12.618], [9.991, 2.781, 5.8], [5.875, 1.825, 11.982], [9.069, 2.975, 8.269], [5.898, 4.972, 14.726], [6.768, 6.92, 7.52], [9.789, 1.638, 8.826], [0.836, 6.633, 6.779], [2.212, 2.453, 13.16], [7.237, 9.408, 7.274], [4.83, 9.863, 11.52], [10.226, 1.813, 10.363], [8.787, 8.073, 11.145], [3.229, 7.18, 5.706], [1.272, 0.677, 5.446], [6.599, 6.448, 14.604], [6.549, 3.886, 13.654], [6.037, 8.905, 9.436], [9.858, 9.496, 13.724], [9.048, 5.299, 21.051], [3.436, 3.544, 19.084], [10.073, 5.3, 24.594], [2.016, 5.305, 24.633], [7.584, 3.557, 22.825], [2.47, 1.57, 19.22], [0.868, 0.05, 24.214], [8.9, 3.421, 18.952], [10.111, 3.549, 22.637], [2.018, 8.799, 24.633], [8.808, 7.616, 15.066], [4.818, 5.311, 24.575], [10.241, 0.108, 20.507], [3.449, 8.804, 23.099], [10.16, 3.652, 20.54], [2.75, 5.61, 19.107], [3.866, 8.675, 21.032], [4.82, 1.811, 24.577], [6.154, 1.595, 20.477], [10.11, 7.051, 22.637], [4.859, 7.056, 22.617], [2.29, 7.4, 18.14], [3.775, 0.143, 18.885], [8.701, 5.307, 23.121], [7.588, 7.0, 19.655], [8.701, 1.807, 23.121], [0.869, 7.052, 24.216], [7.586, 7.059, 22.826], [6.109, 0.059, 24.209], [4.818, 8.808, 24.573], [0.86, 8.718, 18.212], [0.87, 3.551, 24.216], [2.33, 0.051, 22.815], [4.858, 3.554, 22.62], [2.492, 1.927, 17.241], [5.063, 1.364, 15.905], [8.882, 1.792, 20.948], [6.111, 3.558, 24.208], [6.598, 9.124, 14.839], [8.798, 8.905, 21.021], [7.258, 5.309, 24.638], [3.682, 5.424, 20.947], [2.333, 3.554, 22.818], [10.074, 8.807, 24.593], [7.681, 8.871, 18.657], [4.293, 5.009, 14.74], [2.02, 1.8, 24.633], [8.859, 0.056, 19.05], [6.111, 7.059, 24.205], [7.908, 2.086, 16.954], [6.177, 8.905, 20.016], [5.41, 6.943, 20.527], [5.036, 3.429, 20.453], [2.648, 5.019, 17.082], [3.45, 1.804, 23.101], [7.261, 1.81, 24.643], [7.583, 0.06, 22.827], [4.854, 10.355, 20.49], [7.258, 8.81, 24.639], [3.449, 5.306, 23.101], [7.6, 1.721, 19.077], [2.33, 7.054, 22.814], [8.701, 8.81, 23.12], [0.682, 8.608, 20.285], [6.239, 5.029, 20.572], [3.635, 1.747, 20.981], [4.857, 0.057, 22.62], [10.078, 1.801, 24.59], [10.109, 0.047, 22.634], [9.651, 7.184, 20.469], [6.974, 0.607, 16.057], [1.007, 0.134, 18.761], [9.864, 3.216, 16.799], [2.935, 6.744, 15.848], [7.34, 1.336, 14.096], [6.991, 7.646, 17.051], [6.009, 3.234, 18.576], [4.774, 6.325, 18.736], [8.758, 9.976, 16.165], [0.872, 1.974, 20.453], [7.257, 5.225, 18.203], [0.363, 8.475, 11.843], [6.613, 0.048, 17.978], [9.58, 7.831, 18.445], [4.18, 3.345, 16.717], [7.65, 9.747, 12.798], [9.252, 5.485, 13.924], [3.032, 0.378, 15.764], [0.88, 5.118, 19.78]]}, "structure_after_r2SCAN": {"cell_angstrom": [10.5, 10.5, 30.0], "elements": "Si O O O O O Si O O O O O Si Si O Si O O O Si O O O Si O Si Si Si O O Si Si O Si Si Si O O O Si Si O Si O O Si O O O O O Si O Si O O O O Si O Si O Si O O O O O O O O O O O O O O O Hf Hf O O O O O Hf Hf Hf Hf O O O O O O O Hf O Hf Hf O Hf O Hf Hf O O O O O Hf O O O O O O Hf O O O Hf O O Hf Hf O Hf O O Hf O Hf Hf O Hf O O O O O O Hf Hf O Pb Pb O O O O O O Th Pb O O Th Pb Pb Pb O", "tags": "110111110011111110000100100001110110001000001000001010101010001011100111111222121221212111212211212222212221112112122112121111122212212211122211111111111111111111", "positions_angstrom": [[10.011, 2.469, 11.762], [0.369, 8.108, 16.053], [5.498, 1.942, 7.926], [6.225, 7.226, 11.35], [8.465, 2.308, 12.256], [3.735, 7.512, 10.295], [2.523, 6.675, 9.592], [2.455, 2.014, 14.628], [8.62, 5.064, 6.826], [3.021, 6.167, 8.132], [3.2, 1.113, 12.36], [-0.054, 4.02, 11.547], [5.138, 8.248, 10.694], [6.991, 2.06, 12.995], [0.898, 6.012, 12.922], [6.943, 7.204, 15.33], [7.928, 5.359, 12.1], [2.45, 4.68, 5.923], [6.457, 4.384, 8.155], [3.416, 8.642, 6.387], [3.221, 0.674, 7.566], [8.01, 5.972, 9.468], [1.993, 8.897, 7.183], [6.089, 3.212, 7.104], [8.567, 4.339, 16.434], [8.752, 9.887, 7.448], [2.376, 6.126, 6.618], [6.188, 8.374, 7.938], [5.011, 3.895, 6.1], [4.022, 1.36, 9.991], [1.333, 4.837, 11.903], [4.488, 0.787, 11.446], [9.232, 0.253, 6.149], [7.784, 6.502, 11.028], [9.516, 8.487, 15.273], [0.744, 7.982, 7.71], [3.233, 3.182, 7.919], [9.786, 8.64, 7.621], [1.186, 7.598, 9.256], [7.53, 5.58, 7.942], [8.826, 3.444, 6.727], [0.48, 1.343, 7.766], [0.002, 1.269, 6.207], [3.533, 9.895, 5.357], [2.025, 5.495, 10.567], [3.462, 3.5, 6.319], [7.404, 2.807, 6.256], [4.726, 8.61, 7.32], [8.807, 0.345, 8.768], [3.287, 2.171, 5.413], [5.861, 3.938, 16.189], [3.953, 1.818, 8.468], [0.592, 1.79, 12.773], [2.821, 0.724, 5.96], [2.35, 3.683, 12.443], [9.991, 2.781, 5.8], [5.87, 1.519, 11.903], [9.069, 2.975, 8.269], [5.664, 4.46, 14.67], [6.768, 6.92, 7.52], [9.789, 1.638, 8.826], [0.836, 6.633, 6.779], [2.177, 2.188, 13.078], [7.237, 9.408, 7.274], [4.743, 9.647, 11.48], [10.255, 1.742, 10.34], [8.837, 7.728, 11.293], [3.229, 7.18, 5.706], [1.272, 0.677, 5.446], [6.368, 5.921, 14.507], [6.479, 3.442, 13.658], [6.023, 8.789, 9.459], [9.752, 9.049, 13.752], [8.664, 4.506, 20.869], [3.109, 2.765, 18.885], [9.668, 4.503, 24.438], [1.611, 4.509, 24.477], [7.179, 2.761, 22.669], [2.119, 0.793, 19.026], [0.463, -0.747, 24.058], [8.602, 2.664, 18.782], [9.706, 2.752, 22.48], [1.612, 8.002, 24.477], [8.575, 7.106, 14.963], [4.413, 4.515, 24.419], [9.897, -0.642, 20.374], [3.044, 8.007, 22.942], [9.815, 2.867, 20.407], [2.38, 4.795, 18.969], [3.473, 7.892, 20.866], [4.414, 1.014, 24.42], [5.769, 0.826, 20.328], [9.705, 6.255, 22.481], [4.454, 6.259, 22.46], [1.934, 6.611, 18.095], [3.411, -0.639, 18.703], [8.296, 4.51, 22.965], [7.18, 6.233, 19.509], [8.296, 1.01, 22.965], [0.464, 6.255, 24.059], [7.182, 6.262, 22.669], [5.704, -0.737, 24.052], [4.413, 8.012, 24.416], [0.521, 7.924, 18.154], [0.465, 2.754, 24.06], [1.925, -0.745, 22.659], [4.453, 2.758, 22.464], [2.168, 1.177, 17.039], [4.758, 0.682, 15.723], [8.507, 1.034, 20.794], [5.706, 2.762, 24.052], [6.39, 8.597, 14.682], [8.368, 8.122, 20.85], [6.853, 4.512, 24.482], [3.289, 4.612, 20.789], [1.928, 2.758, 22.662], [9.669, 8.011, 24.437], [7.332, 8.145, 18.591], [4.072, 4.454, 14.576], [1.615, 1.004, 24.477], [8.531, -0.692, 18.921], [5.706, 6.262, 24.049], [7.547, 1.432, 16.855], [5.781, 8.155, 19.863], [5.03, 6.181, 20.364], [4.673, 2.672, 20.316], [2.328, 4.314, 16.891], [3.045, 1.007, 22.945], [6.856, 1.014, 24.487], [7.178, -0.736, 22.67], [4.448, 9.58, 20.34], [6.853, 8.014, 24.483], [3.044, 4.51, 22.945], [7.243, 0.967, 18.963], [1.925, 6.258, 22.658], [8.296, 8.013, 22.963], [0.277, 7.848, 20.204], [5.858, 4.274, 20.47], [3.242, 0.962, 20.809], [4.452, -0.74, 22.464], [9.673, 1.004, 24.433], [9.704, -0.749, 22.478], [9.254, 6.41, 20.35], [6.652, -0.053, 15.948], [0.681, -0.655, 18.654], [9.546, 2.416, 16.611], [2.866, 6.154, 15.896], [7.228, 0.885, 14.065], [6.694, 7.063, 16.906], [5.717, 2.533, 18.47], [4.401, 5.56, 18.578], [8.512, 9.419, 16.091], [0.513, 1.203, 20.284], [7.035, 4.428, 18.119], [0.418, 8.099, 12.035], [6.296, -0.645, 17.846], [9.223, 7.038, 18.327], [3.867, 2.69, 16.564], [7.613, 9.352, 12.737], [9.054, 4.983, 13.984], [2.696, -0.199, 15.439], [0.523, 4.302, 19.614]]}, "run_times": ["melt and quench of 2 cells with the learned potential PET-MAD, 64 runs (162 atoms): 2,107 to 6,017 s each on 4 vCPUs (AMD EPYC, Intel Xeon).", "r²SCAN relaxation, 128 runs (162 atoms): 150 to 1,161 s each on 16 vCPUs (AMD EPYC, Intel Xeon).", "HSE06 single point, 4 runs (162 atoms): 513 to 1,019 s each on 16 vCPUs (AMD EPYC, Intel Xeon)."]}